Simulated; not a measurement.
{"formula": "BaInGe", "space_group": "P6_3/mmc", "property": "relaxed structure and formation energy", "method": {"name": "r²SCAN", "program": "dft", "known_error": "On alloys and other crystals with few anions or none in our tests, it missed measured formation enthalpies by 0.05 eV per atom and volumes by 1.5% on average. Its competing phases and elements may have used any of our builds. Put on one zero, their energies agreed within 0.13 meV per atom in nine of ten, but about one magnetic run in fifty ended in another state."}, "notes": ["A learned potential took the relaxation's first steps, and DFT finished it. No distortion of lower symmetry was looked for, except any that an order of spins or orbitals brings, so the crystal may be unstable against one.", "The hull is built from a list of measured and predicted phases of these elements, in the same method. Most of those were relaxed by a learned potential and then loosely by DFT, which in a few left the potential's cell as it was.", "The states at the Fermi level are averaged over about 0.1 eV.", "A label such as Ba1 counts that element's sites, in the structure's order.", "The formation energy is relative to bcc Ba, tetragonal In and diamond Ge."], "values": {"formation_energy_eV_per_atom": -0.624, "energy_above_hull_meV_per_atom": 19, "cohesive_energy_eV_per_atom": 3.4, "band_gap_eV": 0.0, "states_at_fermi_level_per_eV_per_atom": 0.45, "unenhanced_sommerfeld_coefficient_mJ_per_K2_per_mol_of_atoms": 1.06, "density_g_per_cm3": 5.7, "volume_Å3_per_atom": 31.55, "magnetic_order": "none", "dimensions_of_bonding": 3, "is_polar": false, "nearest_neighbours_Å": {"In–Ge": 2.74, "Ba–Ge": 3.46, "Ba–In": 3.5}, "neighbours": {"Ba1": "6 Ge at 3.46 Å and 6 In at 3.92 Å", "Ba2": "6 In at 3.50 Å and 6 Ge at 3.96 Å", "In": "3 Ge at 2.74 Å and 6 Ba (3 at 3.50 and 3 at 3.92 Å)", "Ge": "3 In at 2.74 Å and 6 Ba (3 at 3.46 and 3 at 3.96 Å)"}, "lowest_mixture_of_other_formulas": [{"formula": "BaGe2", "space_group": "Pnma", "share_of_atoms": 0.5, "formation_energy_eV_per_atom": -0.631, "structure_is_from": "the Materials Project"}, {"formula": "BaIn2", "space_group": "Imma", "share_of_atoms": 0.5, "formation_energy_eV_per_atom": -0.655, "structure_is_from": "the Materials Project"}], "energy_above_that_mixture_meV_per_atom": 19}, "structure": {"cell": {"a": 4.608, "c": 20.589}, "sites": [["Ba", "2a", 0, 0, 0], ["Ba", "2b", 0, 0, 0.25], ["In", "4f", "1/3", "2/3", 0.1396], ["Ge", "4f", "1/3", "2/3", 0.6077]], "relaxed_in": "r²SCAN", "before_relaxation": {"source": "a calculated one from the Alexandria database", "space_group": "P6_3/mmc", "cell": {"a": 4.656, "c": 20.625}, "sites": [["Ba", "2a", 0, 0, 0], ["Ba", "2b", 0, 0, 0.25], ["In", "4f", "1/3", "2/3", 0.1401], ["Ge", "4f", "1/3", "2/3", 0.6072]]}}, "notes_on_the_results": {"notes": ["Learned potentials relaxed some other structures of this formula and put them higher, and DFT didn't calculate them, so one may still be lower. The nearest are in space groups P3m1 and P-6m2, and are estimated to lie about 15 and 35 meV per atom higher.", "The relaxed crystal is itself among the listed phases, one built by analogy with a form of BaGaGe.", "No lower state came from starting with parallel or opposed spins."]}, "run_times": {"relaxation_and_ground_state": ["The learned potential PET-MAD, first guess at the structure, which DFT may not use (12 atoms): 13 s on 4 vCPUs (AMD EPYC).", "r²SCAN single point, 7 runs (12 atoms): from 13 s (128 k-points, light settings) to 33 s (128 k-points, spin-polarised, light settings) on 4 vCPUs (AMD EPYC), summing to 2.7 min.", "r²SCAN single point, 2 runs (24 atoms, 64 k-points, spin-polarised, light settings): 22 to 27 s each on 16 vCPUs (AMD EPYC).", "r²SCAN relaxation (12 atoms, 128 k-points, 6 steps): 12 s on 16 vCPUs (AMD EPYC).", "r²SCAN single point with band energies (12 atoms, 162 k-points, bands at 78 k-points): 15 s on 16 vCPUs (AMD EPYC).", "Together these used 32 vCPU-minutes."]}}